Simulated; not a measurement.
{"formula": "Ba6NiCu", "space_group": "P-31c", "property": "barrier to an atom's migration", "of": {"atom": "Ba", "mechanism": "vacancy", "path": "the easiest that leads in all three directions"}, "method": {"name": "r²SCAN in a supercell, on paths from nudged elastic bands in the learned potential PET-OMat", "program": "The DFT code, with UPET 0.3.1 and ASE 3.30 for the paths", "known_error": "For vacancies in eight pure metals in our tests, plain r²SCAN missed measured barriers by 0.12 eV on average."}, "notes": ["The barrier is the least energy, above the lowest form of one isolated vacancy, at which the hops that were found join into one network in three directions. The energy to make the vacancy, its binding to other defects, and zero-point motion are left out.", "The supercell has 48 atoms and repeats every 13.6 Å, with the crystal's lattice held. The vacancy is neutral, since the crystal is a metal.", "The potential's own figures and the size corrections come from structures that the learned potential PET-OMat relaxed and DFT didn't. The potential was trained on PBE.", "Only hops between Ba's own sites were tried, though in an alloy a path through another element's may be lower.", "Each energy has its own size correction, for the strain between the defect and its periodic copies, which the potential finds in a cell of 288 atoms.", "PET-OMat takes no spins as input, and learned mostly from parallel ones.", "The search follows a limited number of forms and hops, and can miss a lower path.", "Fixed settings of the search for hops, unless a run says otherwise: BFGS relaxes the defect's forms to 0.015 eV/Å or for 150 steps, whichever comes first. Each hop is first relaxed halfway along, in up to 5 of the roomiest ways past the atoms in between. Only hops that may bear on a barrier, and a few more, get a band, by one of those ways. Another way gets one only if its middle lies below that band's top, so a lower way can be missed. A band starts with 5 to 9 images between its ends, and has springs of 1 eV/Å² and the improved tangent. FIRE moves it to 0.3 eV/Å or for 25 steps, and then, with its top image climbing and looser limits for the others, to 0.04 eV/Å or for 80 steps. A band that passes a resting place is split there. A top image that hasn't settled is then moved on its own, by BFGS. A hop is given up if its ends relax to other places, if over 0.12 eV/Å is left on its top image, or if an atom jumps over 2.2 Å between images. In a larger cell BFGS relaxes each form and saddle to 0.01 eV/Å or for 110 steps, with a saddle kept from moving along its unstable mode, or along its band if none is found. It counts as lost there if its fastest atom's distance to one of its 4 nearest neighbours changes by over 0.3 Å. Any band still running 120 minutes into the search is stopped, and so is any relaxation at 180 minutes.", "Fixed settings of the denser bands in PET-OMat: up to 12 hops that still have no saddle, and may decide the easiest path or the barrier that was asked for, get such bands from two starts, and keep the lower. Those have 7 to 35 images between their ends, whatever number the run has set, and springs of 5 eV/Å². FIRE moves them whole for up to 250 steps, and only then do their top images climb, by BFGS. They are given up 220 minutes into the search, and in this potential the search's other two limits on time are 180 minutes longer than usual.", "Fixed settings of DFT's correction of a hop: it takes up to 10 quasi-Newton steps, which start from the potential's force constants and move no atom over 0.2 Å. They end once the next is predicted to change the energy by under 0.02 eV, or 0.06 after the last that is allowed, and that change is added. A saddle whose first forces reach 0.15 eV/Å (rms) is also tested by a step off it, if any step is left.", "The remaining notes are on the crystal's structure and ground state.", "r²SCAN can give a metal moments that are too large, or that the real one lacks, and can choose the wrong order."], "caution": "Some of these results are doubtful; see the notes after them.", "structure": {"cell": {"a": 7.869, "c": 15.041}, "sites": [["Ba", "12i", 0.0054, 0.3252, 0.121], ["Ni", "2b", 0, 0, 0], ["Cu", "2c", "1/3", "2/3", 0.25]], "relaxed_in": "r²SCAN", "starting_structure": "a calculated one from the Alexandria database"}, "values": {"barrier_in_all_three_directions_eV": 0.42, "hops_calculated_in_DFT": [{"between": "two Ba sites", "length_Å": 4.4, "direction": "along ⟨1 −1 0⟩", "saddle_above_the_lowest_form_eV": 0.34}, {"between": "two Ba sites", "length_Å": 4.59, "saddle_above_the_lowest_form_eV": 0.39}, {"between": "two Ba sites", "length_Å": 4.67, "direction": "in the ac plane", "saddle_above_the_lowest_form_eV": 0.42}], "neighbours_of_the_moving_atom": {"at_the_limiting_saddle": "2 Cu at 3.59 Å, 6 Ba at 4.16 to 4.73 Å and 2 Ni at 4.17 Å", "nearest_other_atom_there": "Ba at 5.31 Å", "nearest_Cu_there_had_they_not_moved": "3.94 Å", "nearest_Cu_when_it_is_on_its_lattice_site": "1 at 3.27 Å"}, "size_correction_in_the_barrier_eV": 0.01, "by_the_learned_potential_alone": {"barrier_in_all_three_directions_eV": 0.49, "energies_along_the_limiting_hop_without_size_correction_eV": [0.0, 0.08, 0.19, 0.34, 0.44, 0.48, 0.46, 0.36, 0.23, 0.1, 0.01], "limiting_hop_bows_by_Å": 0.2}}, "ground_state": {"method": "r²SCAN", "program": "dft", "energy_above_hull_meV_per_atom": 49, "magnetic_order": "ferromagnetic", "kind_of_order_is_decided_in_this_method": false}, "notes_on_the_results": {"notes": ["Those differ slightly, which adds to the error of any difference between the runs, and can by itself fail a check.", "The supercell's net moment is 2.3 μB with the vacancy at rest, and 1.7 at the saddle. Each was started from one pattern of spins, and other states of the spins or orbitals, which weren't searched, could shift the barrier.", "On the potential's vacancy and saddle, r²SCAN found forces of 0.04 eV/Å (rms). Relaxing them in r²SCAN moved atoms by up to 0.08 Å. That took 1 step for the vacancy and 1 step for the saddle.", "Of 13 candidate hops, the potential has a finished band for 7. With no correction for the cell's size, it has the limiting hop's top at 0.48 eV. The lowest hops that this calculation left to the potential are one of 4.44 Å, with its top at 0.61 eV; one of 4.60 Å in the bc plane, at 0.61 eV; one of 4.56 Å along ⟨1 −1 0⟩, at 0.65 eV. Those with no finished band include one of 4.78 Å, whose roughly relaxed middle lies at 1.00 eV.", "The easiest path, which crosses the crystal in the ab plane, takes 0.39 eV, by a calculation that rests partly on structures which only the potential relaxed.", "In the supercell the potential has 0.48 eV for the saddle that limits its own easiest path, and on the same structures, with no atom moved, a second potential, MACE-MPA-0, has 0.49 eV."]}, "run_times": {"this_property": ["The learned potential PET-OMat, relaxations and nudged elastic bands for a vacancy's hops, then single points of the smaller cell in MACE-MPA-0 (47 atoms, at least 7 paths, minima and saddles relaxed again with 287 atoms): 2.1 min on 16 vCPUs (AMD EPYC).", "The learned potential PET-OMat, finite-difference Hessian to precondition DFT's steps, 4 runs (47 atoms): 18 to 22 s each on 4 vCPUs (Intel Xeon), summing to 80 s.", "r²SCAN single point, 2 runs (47 atoms, 3×3×3 k-mesh, spin-polarised): 14 to 43 min each on 16 vCPUs (AMD EPYC).", "r²SCAN single point, with its SCF unconverged, 6 runs (47 atoms, 3×3×3 k-mesh, spin-polarised): 91 min to 1.8 h each on 16 vCPUs, summing to 9.9 h.", "r²SCAN single point, 6 runs (47 atoms, 3×3×3 k-mesh, spin-polarised): 88 min to 2.9 h each on 32 vCPUs, summing to 14 h.", "Together these used 613 vCPU-hours."]}}